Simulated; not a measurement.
{"formula": "SrV2O2F8", "space_group": "C2/m", "property": "band gap under pressure", "method": {"name": "r²SCAN+rVV10, from cells of slightly less and more volume with the shape and atoms relaxed, at 0 K", "program": "dft", "known_error": "In our tests of r²SCAN on nine mostly stiff crystals without moments, the gap's dE/d ln V was on average 1.0 eV from the measured one and its dE/dP 7 meV per GPa, though a soft crystal's error per GPa can be many times that."}, "notes": ["Its molecules, chains or layers are only weakly bound to one another, so the modulus, and any slope per GPa, is rough.", "The remaining notes are on the crystal's structure and ground state.", "In our tests on thirteen oxides of pentavalent V, the gap in r²SCAN was from 13% narrower than the measured one to 30% wider, and more often wider."], "caution": "Some of these results are doubtful; see the notes after them.", "structure": {"cell": {"a": 7.466, "b": 7.638, "c": 7.207, "beta": 116.1}, "sites": [["Sr", "2a", 0, 0, 0], ["V", "4i", 0.3461, 0, 0.7369], ["O", "4i", 0.3223, 0, 0.5116], ["F", "4i", 0.0954, 0, 0.7103], ["F", "4i", 0.3801, 0, 0.0963], ["F", "8j", 0.1433, 0.2683, 0.2048]], "relaxed_in": "r²SCAN+rVV10", "starting_structure": "a guess, made by putting other elements into another crystal's structure, and relaxing or resizing it with learned potentials"}, "values": {"gap_slope_with_pressure_meV_per_GPa": -62.9, "gap_slope_with_log_volume_eV": 1.85, "least_direct_gap_slope_with_log_volume_eV": 1.85, "hydrostatic_bulk_modulus_GPa": 29.4}, "ground_state": {"method": "r²SCAN+rVV10", "program": "dft", "energy_above_hull_meV_per_atom": 0, "band_gap_eV": 3.64, "magnetic_order": "none"}, "notes_on_the_results": {"notes": ["With 2% less and more volume (steps of 0.02 in ln V), and the shape and atoms relaxed, the pressure changes by +0.66 and −0.51 GPa, which is a bulk modulus of 29.4 GPa. Each 1% of volume changes a by 0.13%, b by 0.07% and c by 0.78%, and the angles too.", "The r²SCAN+rVV10 gap changes by −38 meV when squeezed and by +36 meV when stretched, so dE/d ln V is 1.85 eV and dE/dP is −62.9 meV per GPa.", "The gap stays direct, so the least direct gap has nearly the same slope.", "A small strain leads to a lower energy, so the structure may be unstable, and these results are for it with its symmetry kept."]}, "run_times": {"this_property": ["r²SCAN+rVV10 relaxation in a fixed cell, 9 runs (13 atoms, 243 k-points): from 8 s (1 step) to 27 s (5 steps) on 16 vCPUs, summing to 2.3 min.", "r²SCAN+rVV10 single point with band energies, 2 runs (13 atoms, 54 k-points, bands at 42 k-points): 13 s each on 4 vCPUs (Intel Xeon).", "r²SCAN+rVV10 single point with band energies (13 atoms, 54 k-points, bands at 53 k-points): 7 s on 16 vCPUs (AMD EPYC).", "Together these used 41 vCPU-minutes."]}}